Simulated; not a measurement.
{"formula": "GdMoO5", "space_group": "P2_1/c", "property": "band gap and magnetic moments under pressure", "method": {"name": "r²SCAN, from cells of slightly less and more volume with the shape and atoms relaxed, at 0 K", "program": "dft", "known_error": "In our tests of r²SCAN on nine mostly stiff crystals without moments, the gap's dE/d ln V was on average 1.0 eV from the measured one and its dE/dP 7 meV per GPa, though a soft crystal's error per GPa can be many times that, and those tests say nothing of a magnet's slopes."}, "notes": ["The remaining notes are on the crystal's structure and ground state.", "The gap in r²SCAN is typically 20 to 30% too narrow, by our tests.", "r²SCAN can choose the wrong magnetic order, or give one to a crystal that really has none."], "caution": "The crystal's structure or ground state is in some doubt; see the notes after the results.", "values": {"gap_slope_with_pressure_meV_per_GPa": 27.1, "gap_slope_with_log_volume_eV": -1.82, "least_direct_gap_slope_with_log_volume_eV": -3.0, "log_moment_slope_with_log_volume": 0.01, "hydrostatic_bulk_modulus_GPa": 67.1}, "structure": {"cell": {"a": 5.324, "b": 12.596, "c": 6.927, "beta": 116.42}, "sites": [["Gd", "4e", 0.1575, 0.0612, 0.2839], ["Mo", "4e", 0.4176, 0.1361, 0.8554], ["O", "4e", 0.0455, 0.5549, 0.9884], ["O", "4e", 0.2101, 0.0578, 0.9551], ["O", "4e", 0.2693, 0.6596, 0.419], ["O", "4e", 0.2722, 0.2389, 0.2659], ["O", "4e", 0.4845, 0.5771, 0.8392]], "relaxed_in": "r²SCAN", "starting_structure": "a calculated one from the Alexandria database"}, "ground_state": {"method": "r²SCAN", "program": "dft", "energy_above_hull_meV_per_atom": 53, "band_gap_eV": 2.63, "magnetic_order": "antiferromagnetic", "kind_of_order_is_decided_in_this_method": false}, "notes_on_the_results": {"notes": ["With 2% less and more volume (steps of 0.02 in ln V), and the shape and atoms relaxed, in the same magnetic order, the pressure changes by +1.37 and −1.31 GPa, which is a bulk modulus of 67.1 GPa. Each 1% of volume changes a by 0.18%, b by 0.31% and c by 0.23%, and the angles too.", "The r²SCAN gap changes by +38 meV when squeezed and by −34 meV when stretched, so dE/d ln V is −1.82 eV and dE/dP is 27.1 meV per GPa.", "The least direct gap changes by +64 meV when squeezed and by −56 meV when stretched, so its dE/d ln V is −3.00 eV and its dE/dP is 44.8 meV per GPa.", "The integral of the spin density's size, which is 1.01 μB per atom, changes by −0.02% when squeezed and by +0.02% when stretched, so d ln m/d ln V is 0.01.", "The remaining notes are on the crystal's structure and ground state.", "The magnetic order is undecided, since the lowest states are too close to rank with confidence."]}, "run_times": {"this_property": ["r²SCAN relaxation in a fixed cell, 9 runs (28 atoms, 96 k-points, spin-polarised): from 2.5 min (4 steps) to 5.5 min (7 steps) on 16 vCPUs (AMD EPYC), summing to 33 min.", "r²SCAN single point with band energies, 3 runs (28 atoms, 96 k-points, bands at 34 k-points, spin-polarised): 65 to 95 s each on 16 vCPUs (AMD EPYC), summing to 4.0 min.", "Together these used 10 vCPU-hours."]}}